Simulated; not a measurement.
{"formula": "NaEuTl2", "space_group": "Fm-3m", "property": "magnetic ground state among collinear orders", "method": {"name": "r²SCAN", "program": "dft", "known_error": "On compounds whose moments are Eu's in our tests, it told rightly whether a magnet has a net moment or is an antiferromagnet in 40 of 65, gave a net moment to 25 of the 51 antiferromagnets, and gave moments to all 6 that have no magnetic order. Its competing phases and elements may have used any of our builds. Put on one zero, their energies agreed within 0.13 meV per atom in nine of ten, but about one magnetic run in fifty ended in another state."}, "notes": ["The moments are spins alone, and a site's is that within a sphere whose radius is about 0.4 of its atom's shortest bond.", "The values with spin–orbit coupling rest on a further run, with no atom moved and the spins started along c. All the others leave it out.", "r²SCAN puts Eu's filled 4f levels too high, which narrows the gap of a compound of divalent Eu or closes it, and its volume can be 5% too small.", "r²SCAN can choose the wrong magnetic order in a metal."], "caution": "Some of these results are doubtful; see the notes after them.", "values": {"magnetic_order": "antiferromagnetic", "kind_of_order_is_decided_in_this_method": true, "net_moment_μB_per_formula_unit": 0.0, "site_moments_μB": {"Eu": [6.91, -6.91]}, "with_spin_orbit": {"sizes_of_spin_moments_μB": {"Eu": 6.86}}, "without_it_on_the_same_k_points": {"sizes_of_spin_moments_μB": {"Eu": 6.92}}, "list_of_orders": [{"order": "the ground state's order (spins opposed in 2/3 of the Eu–Eu pairs at 5.44 Å)", "energy_meV_per_magnetic_atom": -32}, {"order": "spins opposed in half of the Eu–Eu pairs at 5.44 Å", "energy_meV_per_magnetic_atom": -21}, {"order": "parallel spins", "energy_meV_per_magnetic_atom": 0}]}, "structure": {"cell": {"a": 7.687}, "sites": [["Na", "4a", 0, 0, 0], ["Eu", "4b", 0.5, 0.5, 0.5], ["Tl", "8c", 0.25, 0.25, 0.25]], "relaxed_in": "r²SCAN", "starting_structure": "a calculated one from the Materials Project"}, "ground_state": {"method": "r²SCAN", "program": "dft", "energy_above_hull_meV_per_atom": 0}, "notes_on_the_results": {"notes": ["By their coarse meshes of k-points, the list's energies can be several meV off.", "Spins are opposed in 2/3 of the Eu–Eu pairs at 5.44 Å and in none at 7.69 Å. The spins form alternating (100) layers, 3.8 Å apart.", "This is the lowest state found from three collinear starts. The list's distances and energies, per Eu, are from rougher runs with fewer k-points, on the structure relaxed from parallel spins. With the two compared states relaxed and with the full k-points, this state lies 26 meV per Eu below parallel spins.", "In its magnetic order, a distortion strains the crystal by up to 0.6%, which is averaged out in the structure that is given."]}}